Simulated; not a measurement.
{"formula": "In2SiO5", "space_group": "Pnnm", "property": "relaxed structure and formation energy", "method": {"name": "r²SCAN", "program": "dft", "known_error": "On oxides and halides in our tests, it missed measured formation enthalpies by 0.07 eV per atom and volumes by 1% on average. Its competing phases and elements may have used any of our builds. Put on one zero, their energies agreed within 0.13 meV per atom in nine of ten, but about one magnetic run in fifty ended in another state."}, "notes": ["A learned potential took the relaxation's first steps, and DFT finished it. No distortion of lower symmetry was looked for, except any that an order of spins or orbitals brings, so the crystal may be unstable against one.", "The hull is built from a list of measured and predicted phases of these elements, in the same method. Most of those were relaxed by a learned potential and then loosely by DFT, which in a few left the potential's cell as it was.", "A label such as In1 counts that element's sites, in the structure's order.", "The formation energy is relative to tetragonal In, diamond Si and O₂ molecules.", "Our list of phases has no other structure of this formula, so none was compared.", "The gap in r²SCAN is typically 20 to 30% too narrow, by our tests."], "values": {"formation_energy_eV_per_atom": -2.233, "energy_above_hull_meV_per_atom": 71, "cohesive_energy_eV_per_atom": 5.19, "band_gap_eV": 2.83, "gap_is_direct": false, "least_direct_gap_eV": 2.88, "density_g_per_cm3": 4.9, "volume_Å3_per_atom": 14.3, "magnetic_order": "none", "dimensions_of_bonding": 3, "is_polar": false, "nearest_neighbours_Å": {"Si–O": 1.64, "In–O": 2.02}, "neighbours": {"In1": "6 O (2 at 2.06, 2 at 2.17 and 2 at 2.30 Å) [InO₆ octahedron, uneven bonds, angles 84 to 96°]", "In2": "5 O at 2.02 to 2.16 Å [distorted InO₅ trigonal bipyramid]", "Si": "4 O (3 at 1.64 and 1 at 1.66 Å) [SiO₄ tetrahedron, angles 102 to 112°]", "O1": "3 In (1 at 2.02 and 2 at 2.06 Å)", "O2, O3 and O4": "1 Si at 1.64 to 1.66 Å and 2 In at 2.11 to 2.30 Å"}, "shortest_distances_of_other_pairs_Å": {"In–In": 3.04, "In–Si": 3.39}, "lowest_mixture_of_other_formulas": [{"formula": "In2Si2O7", "space_group": "C2/m", "share_of_atoms": 0.688, "formation_energy_eV_per_atom": -2.511, "structure_is_from": "the Materials Project"}, {"formula": "In2O3", "space_group": "Ia-3", "share_of_atoms": 0.312, "formation_energy_eV_per_atom": -1.851, "structure_is_from": "the Materials Project"}], "energy_above_that_mixture_meV_per_atom": 71}, "structure": {"cell": {"a": 8.48, "b": 8.612, "c": 6.267}, "sites": [["In", "4e", 0, 0, 0.2425], ["In", "4g", 0.1418, 0.3613, 0], ["Si", "4g", 0.2435, 0.7426, 0], ["O", "4g", 0.0963, 0.1316, 0], ["O", "4g", 0.1103, 0.6046, 0], ["O", "4g", 0.4111, 0.643, 0], ["O", "8h", 0.2243, 0.8506, 0.2143]], "relaxed_in": "r²SCAN", "before_relaxation": {"source": "a calculated one from the Alexandria database", "space_group": "Pnnm", "cell": {"a": 8.595, "b": 8.71, "c": 6.342}, "sites": [["In", "4e", 0, 0, 0.2422], ["In", "4g", 0.1411, 0.3609, 0], ["Si", "4g", 0.2439, 0.7416, 0], ["O", "4g", 0.0975, 0.1306, 0], ["O", "4g", 0.1106, 0.6041, 0], ["O", "4g", 0.4111, 0.6421, 0], ["O", "8h", 0.2252, 0.8494, 0.2139]]}}, "notes_on_the_results": {"notes": ["Through its 6 O, In1 shares edges with 2 In, and corners with 4 In (In–O–In 111 to 128°) and 4 Si. Through its 5 O, In2 shares an edge with 1 In, and corners with 4 In (In–O–In 111 to 128°) and 4 Si. Through its 4 O, Si shares corners with 8 In.", "No moments survive from a start with parallel spins.", "The band gap is indirect, from the zone-boundary point k = (0.5, 0, 0.5) to Γ. The least direct gap lies at Γ. Here k is in the reciprocal axes of the conventional cell."]}, "run_times": {"relaxation_and_ground_state": ["The learned potential PET-MAD, first guess at the structure, which DFT may not use (32 atoms): 11 s on 4 vCPUs (Intel Xeon).", "r²SCAN single point, 2 runs (32 atoms): 26 s (90 k-points) and 51 s (24 k-points, spin-polarised) on 4 vCPUs (Intel Xeon).", "r²SCAN relaxation (32 atoms, 24 k-points, 4 steps): 21 s on 4 vCPUs (Intel Xeon 6975P-C).", "r²SCAN single point with band energies, 2 runs (32 atoms, 24 k-points): 26 s (bands at 29 k-points) and 47 s (bands at 57 k-points) on 4 vCPUs (Intel Xeon 6975P-C).", "Together these used 12 vCPU-minutes."]}}